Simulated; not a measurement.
{"material": "amorphous Al₃₈La₃₈Zr₂₄ oxide", "family": "optical oxide films and glasses", "design": {"base": "Al", "second": "Zr", "second_percent": 24, "third": "La", "third_percent": 38, "fourth": null, "fourth_percent": 0}, "nominal_atomic_percent": {"Al": 14.5, "La": 14.5, "O": 61.83, "Zr": 9.16}, "method": "One cell of this glass, which learned potentials quenched from the melt and DFT then relaxed. One cell's values scatter about the glass's. Springs kept the hot anions from pairing. So fast a quench leaves more disorder than a real glass has, and the composition may really crystallise or unmix. VASP then calculated the cells in r²SCAN+rVV10 at one k-point, without spin. A cell counts as relaxed if no force is over 0.15 eV/Å. A learned potential proposes how the ions follow a strain or a field, and directions in which it slides are pinned. That can leave one cell's modulus a fifth too high. The moduli are Voigt's averages, an upper bound. Neighbours are counted within 1.32 times the cation's usual distance to its three nearest anions, and their means are over the cations. The mean bond length averages each kind of bond's median. The formation energy is from the elements' crystals and molecules, whose runs had their own cutoff and k-meshes, with no correction. The electrons' responses are plain r²SCAN's. The spectrum is of independent electrons on a finer mesh, with the empty bands raised by HSE06's shift. Tauc's line is fitted where α is 30,000 to 200,000 per cm, and no gap is given where it ends well below the cells' lowest transitions. The index is at 633 nm, from ε∞ in a finite field, with that spectrum's dispersion.", "check_against_measurements": {"summary": "Against measurements on dense films and bulk glasses of oxides and oxynitrides, this method's mean error, and its root-mean-square error in a change, were: density 1% low and 5% (45 cases); Young's modulus 18% low and 21% (29 cases); index 1% high and 3% (34 cases); dielectric constant κ 3% low and 37% (76 cases); Tauc gap 13% low and 23% (31 cases, and 1 with no value). Over amorphous materials of all sorts, they were 1% high and 2% for 50 bond lengths, and 1% high and 13% for 53 coordination numbers. No formation energy or thermal conductivity was compared.", "properties": {"density": {"bar": "met", "least_change_taken_as_resolved": "12%"}, "Young's modulus": {"bar": "missed, with an error in a change of 21% (23% among films), against a bar of 11% and 64% for predicting no change", "least_change_taken_as_resolved": "26%"}, "refractive index": {"bar": "missed, with an error in a change of 4.1% among films, against a bar of 3.5% and 19% for predicting no change", "least_change_taken_as_resolved": "7%"}, "dielectric constant κ": {"bar": "missed, with an error in a change of 37% (45% among films), against a bar of 15% and 90% for predicting no change", "least_change_taken_as_resolved": "57%"}, "Tauc gap": {"bar": "missed, with an error in a change of 23%, against a bar of 9% and 39% for predicting no change", "least_change_taken_as_resolved": "26%"}, "mean bond length": {"bar": "missed, with an error in a change of 2.7% among films, against a bar of 2% and 22% for predicting no change", "least_change_taken_as_resolved": "4%"}, "mean coordination number": {"bar": "missed, with an error in a change of 13% (15% among films), against a bar of 10% and 69% for predicting no change", "least_change_taken_as_resolved": "17%"}}}, "known_limit": "In the comparison with measurements, five of nine films with much La or Zr had a calculated κ of 1.6 to 1.8 times the measured one, though two of LaLuO₃ had a third too little. So a rise in κ that comes from adding either may not be real.", "atoms_in_the_cell": {"Al": 14, "La": 14, "O": 60, "Zr": 9}, "density_g_per_cm3": 5.132, "youngs_modulus_gpa": 107.263, "mean_coordination": 5.838, "mean_bond_length_angstrom": 2.193, "formation_energy_ev_per_atom": -3.551, "bulk_modulus_gpa": 95.732, "shear_modulus_gpa": 40.838, "failures": [], "structure_from_the_learned_potential": {"cubic_cell_side_angstrom": 11.001, "positions_angstrom": {"Al": [[4.311, 9.295, 9.295], [1.788, 10.905, 2.988], [4.01, 1.989, 4.461], [4.143, 9.101, 1.003], [8.134, 3.348, 0.662], [1.137, 2.289, 4.78], [2.963, 6.287, 2.0], [3.235, 1.024, 10.382], [1.66, 10.367, 5.913], [6.741, 7.557, 10.156], [4.237, 10.732, 6.645], [7.807, 4.652, 9.227], [9.647, 0.568, 2.298], [1.461, 10.261, 8.662]], "La": [[2.347, 7.008, 7.865], [4.869, 8.318, 4.34], [4.422, 4.297, 10.548], [0.383, 7.769, 4.404], [6.034, 4.597, 3.164], [9.553, 0.719, 10.151], [0.859, 8.569, 0.319], [5.67, 0.981, 1.204], [1.696, 2.586, 8.089], [6.917, 0.569, 4.536], [9.811, 8.217, 8.159], [5.599, 6.167, 7.422], [1.364, 2.907, 1.461], [6.11, 2.107, 8.187]], "O": [[10.411, 1.538, 8.193], [9.199, 5.511, 8.33], [1.024, 9.926, 4.253], [4.072, 3.73, 4.202], [2.501, 9.053, 9.455], [6.518, 5.828, 9.854], [4.616, 1.384, 6.01], [5.113, 1.295, 3.297], [4.181, 10.568, 10.782], [9.581, 7.247, 6.051], [9.577, 10.029, 1.305], [2.834, 9.918, 2.032], [3.32, 9.773, 5.434], [9.248, 2.014, 1.227], [7.614, 0.138, 2.258], [5.253, 8.379, 10.557], [4.438, 8.08, 7.977], [1.705, 6.216, 3.262], [2.419, 1.394, 3.863], [1.629, 0.72, 9.807], [9.569, 7.699, 2.87], [0.476, 0.68, 2.091], [10.889, 6.305, 0.762], [2.918, 4.79, 1.123], [8.576, 4.337, 2.18], [2.011, 3.417, 5.792], [7.277, 6.658, 2.656], [0.67, 3.504, 10.361], [4.272, 6.277, 3.179], [9.028, 10.091, 6.97], [6.806, 4.205, 7.805], [6.414, 6.595, 5.25], [8.056, 7.759, 0.341], [0.498, 7.068, 9.39], [8.877, 4.9, 10.778], [9.369, 1.123, 4.069], [3.447, 2.017, 0.814], [0.904, 9.16, 7.045], [3.03, 7.647, 0.928], [0.319, 3.247, 3.566], [5.041, 10.643, 8.272], [0.651, 0.955, 5.835], [0.968, 6.015, 5.834], [0.607, 4.692, 8.013], [9.884, 3.149, 5.968], [3.699, 5.214, 8.619], [6.343, 3.335, 1.08], [3.93, 2.251, 9.261], [3.666, 6.443, 5.852], [7.343, 8.193, 8.559], [7.288, 2.997, 4.296], [2.511, 0.112, 7.404], [9.24, 5.268, 4.582], [7.463, 0.105, 9.374], [7.813, 2.909, 9.897], [7.592, 1.133, 6.739], [5.607, 9.286, 2.06], [10.882, 9.814, 9.528], [5.881, 9.92, 6.009], [7.561, 9.027, 4.078]], "Zr": [[9.667, 1.047, 6.475], [7.8, 9.106, 2.059], [7.072, 10.049, 7.71], [2.697, 5.166, 4.77], [10.792, 5.207, 9.879], [9.21, 3.303, 3.909], [8.152, 7.101, 4.525], [8.991, 6.225, 1.471], [10.247, 5.112, 6.512]]}}, "structure_relaxed_by_dft": {"cubic_cell_side_angstrom": 10.991, "positions_angstrom": {"Al": [[4.302, 9.289, 9.287], [1.783, 10.902, 2.971], [4.011, 1.983, 4.45], [4.141, 9.093, 0.998], [8.119, 3.354, 0.658], [1.142, 2.287, 4.78], [2.969, 6.289, 1.993], [3.218, 1.017, 10.381], [1.663, 10.361, 5.901], [6.743, 7.555, 10.149], [4.242, 10.706, 6.638], [7.787, 4.645, 9.216], [9.623, 0.568, 2.299], [1.45, 10.246, 8.649]], "La": [[2.331, 6.993, 7.866], [4.878, 8.308, 4.332], [4.433, 4.297, 10.525], [0.379, 7.776, 4.4], [6.021, 4.585, 3.161], [9.577, 0.75, 10.145], [0.851, 8.556, 0.339], [5.677, 0.972, 1.184], [1.696, 2.596, 8.086], [6.905, 0.557, 4.524], [9.802, 8.214, 8.154], [5.587, 6.182, 7.414], [1.389, 2.916, 1.473], [6.096, 2.1, 8.158]], "O": [[10.416, 1.547, 8.172], [9.179, 5.479, 8.325], [1.018, 9.927, 4.241], [4.061, 3.724, 4.2], [2.496, 9.048, 9.45], [6.507, 5.825, 9.852], [4.621, 1.374, 5.998], [5.113, 1.292, 3.282], [4.172, 10.557, 10.771], [9.575, 7.224, 6.052], [9.589, 10.001, 1.325], [2.805, 9.892, 2.009], [3.319, 9.762, 5.411], [9.233, 2.025, 1.231], [7.63, 0.146, 2.249], [5.255, 8.38, 10.542], [4.414, 8.086, 7.961], [1.711, 6.245, 3.25], [2.418, 1.392, 3.857], [1.619, 0.719, 9.786], [9.57, 7.691, 2.873], [0.466, 0.696, 2.085], [10.889, 6.267, 0.775], [2.953, 4.778, 1.143], [8.552, 4.331, 2.182], [2.003, 3.42, 5.798], [7.274, 6.669, 2.654], [0.662, 3.491, 10.36], [4.281, 6.286, 3.167], [9.024, 10.079, 6.961], [6.757, 4.211, 7.809], [6.412, 6.567, 5.24], [8.058, 7.754, 0.336], [0.481, 7.066, 9.403], [8.851, 4.893, 10.776], [9.359, 1.111, 4.077], [3.427, 1.99, 0.833], [0.897, 9.166, 7.045], [3.036, 7.637, 0.909], [0.325, 3.257, 3.572], [5.043, 10.636, 8.271], [0.661, 0.952, 5.826], [0.968, 6.005, 5.818], [0.607, 4.706, 8.01], [9.869, 3.144, 5.956], [3.689, 5.212, 8.603], [6.33, 3.336, 1.066], [3.944, 2.239, 9.277], [3.663, 6.436, 5.847], [7.336, 8.182, 8.551], [7.278, 2.989, 4.296], [2.52, 0.103, 7.395], [9.229, 5.259, 4.571], [7.464, 0.102, 9.397], [7.796, 2.911, 9.88], [7.588, 1.121, 6.731], [5.608, 9.291, 2.052], [10.867, 9.808, 9.528], [5.876, 9.902, 6.015], [7.558, 9.023, 4.08]], "Zr": [[9.659, 1.04, 6.454], [7.804, 9.089, 2.059], [7.073, 10.05, 7.715], [2.683, 5.166, 4.761], [10.767, 5.193, 9.87], [9.196, 3.297, 3.894], [8.148, 7.097, 4.533], [8.985, 6.217, 1.478], [10.233, 5.101, 6.501]]}}, "run_times": ["melt and quench on the learned potential PET-MAD-S 1.6 (with VASP's single points, to correct its pressure), 6 runs (97 to 102 atoms): 4,480 to 4,862 s each on 4 vCPUs (Intel Xeon).", "r²SCAN+rVV10 relaxation in VASP, 6 runs (97 to 102 atoms): 376 to 539 s each on 16 vCPUs (AMD EPYC, Intel Xeon).", "r²SCAN response to a field in VASP, 4 runs (97 to 102 atoms): 1,303 to 2,356 s each on 16 vCPUs (AMD EPYC, Intel Xeon).", "r²SCAN+rVV10 force constants in VASP, 4 runs (97 to 102 atoms): 737 to 1,252 s each on 16 vCPUs (AMD EPYC, Intel Xeon).", "r²SCAN+rVV10 elastic constants in VASP, 6 runs (97 to 102 atoms): 822 to 1,809 s each on 16 vCPUs (AMD EPYC, Intel Xeon).", "HSE06 levels in VASP, 4 runs (97 to 102 atoms): 196 to 491 s each on 16 vCPUs (AMD EPYC, Intel Xeon).", "r²SCAN optical spectrum in VASP, 4 runs (97 to 102 atoms): 574 to 1,417 s each on 16 vCPUs (AMD EPYC, Intel Xeon)."]}